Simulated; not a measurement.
{"formula": "NH4NiPO4·H2O", "space_group": "Pmn2_1", "property": "altermagnetism and spin splitting", "method": {"name": "r²SCAN+U+rVV10 (U = 2.4 eV on Ni)", "program": "dft", "known_error": "Its classing of a given order agreed with a second analysis for all 137 antiferromagnets in our tests, so it is as sure as the calculated order and structure."}, "notes": ["These values belong to the calculated collinear order, which may well not be the real one, and another order would have others.", "The remaining notes are on the crystal's structure and ground state.", "In our tests on oxides of divalent Mn or Ni, the gap in r²SCAN with a U was mostly too narrow, by up to 1.8 eV.", "r²SCAN+U+rVV10 can choose the wrong magnetic order, or give one to a crystal that really has none."], "structure": {"cell": {"a": 5.536, "b": 8.746, "c": 4.696}, "sites": [["N", "2a", 0, 0.0282, 0], ["H", "2a", 0, 0.9563, 0.1771], ["H", "2a", 0, 0.9626, 0.8138], ["H", "4b", 0.1402, 0.3115, 0.5565], ["H", "4b", 0.1532, 0.0946, 0.0053], ["Ni", "2a", 0, 0.4803, 0.1411], ["P", "2a", 0, 0.6911, 0.5668], ["O", "2a", 0, 0.2971, 0.4328], ["O", "2a", 0, 0.6671, 0.8869], ["O", "2a", 0, 0.8637, 0.5033], ["O", "4b", 0.2218, 0.6139, 0.4192]], "relaxed_in": "r²SCAN+U+rVV10 (U = 2.4 eV on Ni)", "starting_structure": "a calculated one from the Materials Project"}, "values": {"is_altermagnet": false, "largest_spin_moment_within_a_sphere_μB": 1.72, "best_other_order_less_best_altermagnet_meV_per_magnetic_atom": -1.1}, "ground_state": {"method": "r²SCAN+U+rVV10", "program": "dft", "energy_above_hull_meV_per_atom": 0, "magnetic_order": "antiferromagnetic"}, "notes_on_the_results": {"notes": ["In the calculated order, spins are opposed in half of the Ni–Ni pairs at 3.65 Å and in none at 4.70 Å. The real crystal's pattern can be another.", "It isn't an altermagnet, since a translation takes one spin's atoms to the other's, which makes the two spins' bands the same at every k-point. Of the orders that were searched, the best altermagnet lies 1.1 meV per Ni higher. That compares the best order of each sort on the structure and k-points of the search's rougher runs, and so leaves out what each gains by relaxing."]}}